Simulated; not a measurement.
{"formula": "Th2S5", "space_group": "Pbcn", "property": "point defect", "of": {"defect": "O on S's site", "site": ["S", "4c", 0, 0.7517, 0.25]}, "method": {"name": "HSE06 supercell at one k-point, with the atoms held where r²SCAN left them after a search in PBEsol, and corrected for its size", "program": "VASP 6.6.1, with our DFT code for the band gap and the permittivities, and pydefect 0.10.1 for the correction"}, "notes": ["An electron that might trap itself beside it wasn't sought. Only the nearest neighbours are listed, so longer bonds may be left out.", "The remaining notes are on the crystal's structure and ground state.", "The gap in r²SCAN is typically 20 to 30% too narrow, by our tests."], "caution": "Some of these results are doubtful; see the notes after them.", "values": {"host_band_gap_eV": 2.74, "stable_charges": null, "transition_levels": [{"charges": "+2/0", "above_valence_band_eV": null, "below_conduction_band_eV": null}, {"charges": "0/-2", "above_valence_band_eV": null, "below_conduction_band_eV": null}, {"charges": "-2/-4", "above_valence_band_eV": null, "below_conduction_band_eV": null}]}, "structure": {"cell": {"a": 7.646, "b": 10.226, "c": 7.686}, "sites": [["Th", "8d", 0.2325, 0.1461, 0.0203], ["S", "4c", 0, 0.7517, 0.25], ["S", "8d", 0.0978, 0.3986, 0.1506], ["S", "8d", 0.1381, 0.1082, 0.389]], "relaxed_in": "r²SCAN", "starting_structure": "a calculated one from the Materials Project"}, "ground_state": {"method": "r²SCAN", "program": "our DFT code", "energy_above_hull_meV_per_atom": 0, "magnetic_order": "none"}, "notes_on_the_results": {"notes": ["Charges from +2 to −4 were calculated, in a supercell of 56 atoms whose images lie 10.8 Å apart. There, at one mean-value k-point, away from Γ, VASP relaxed 30 defect structures with PBEsol, and then, with r²SCAN, the best at each charge that the defect held. A relaxation stops, often at its first step in the second functional, once it is predicted to gain under 4 meV more in the first or 8 meV in the second, and that gain is counted. One that runs out of steps may have up to 50 meV left. The size correction (after Kumagai and Oba) uses a static permittivity of 18 to 33 by axis. Of three sites it is on the one that is lowest at a charge of 0, by 0.07 and 0.53 eV in PBEsol. Its other charges were started only there, and on another site its levels may differ.", "VASP then ran HSE06 on six of the defect's structures and on the perfect cell, with the atoms held. Those are the states that were stable in r²SCAN or might become so, and the hybrid hasn't tested any other charge. The valence-band top is the perfect cell's highest level, moved by r²SCAN's step from its k-point to the true top, and the gap of 2.7 eV is HSE06's by our DFT code. These values leave out spin–orbit coupling, which widens the ground state's gap by 0.02 eV.", "As the Fermi level rises through the gap, the defect's charge seems to go from +2 to 0, then −2, then −4. (+2/0) isn't settled: at a charge of +1, its electron might trap itself in so polar a crystal, and no distortion that would trap it was calculated. Whatever that state's energy, the charges +2 and 0 cross 0.14 eV above the valence-band top and 2.60 eV below the conduction-band bottom. The charge of 0 may not be stable at all, since the state at a charge of +1 may lie lower. (0/−2) isn't settled, and came out 2.38 eV above the valence-band top and 0.36 eV below the conduction-band bottom. It takes more than one electron at once (negative U), and there the charge −1 lies 0.24 eV higher. (−2/−4) isn't settled, and came out 2.46 eV above the valence-band top and 0.28 eV below the conduction-band bottom. It takes more than one electron at once (negative U), and there the charge −3 lies 0.28 eV higher.", "Counting from the valence-band top, the study from r²SCAN's energies, in the same gap, has (0/−2) at 2.26 eV; (−2/−4) at 2.39 eV.", "At a charge of 0, it has 2 Th at 2.24 Å and 6 S at 2.95 to 3.64 Å, where S had 4 Th at 2.92 Å and 8 S at 3.30 to 3.52 Å (of which 2 Th are now 3.46 to 3.59 Å away and 2 S are now 3.73 to 3.98 Å away), and lies 0.6 Å off the site. At a charge of −2, it has 2 Th at 2.20 to 2.24 Å and 5 S at 2.99 to 3.56 Å, where S had 4 Th at 2.92 Å and 8 S at 3.30 to 3.52 Å (of which 2 Th are now 3.30 to 3.73 Å away and 3 S are now 3.53 to 3.93 Å away), and lies 0.7 Å off the site, and one S atom has moved 0.7 Å towards the defect's site. At a charge of +2, it has 3 S at 1.70 to 3.14 Å and 2 Th at 2.51 to 2.53 Å, where S had 4 Th at 2.92 Å and 8 S at 3.30 to 3.52 Å (of which 2 Th are now 3.55 to 4.17 Å away and 5 S are now 3.56 to 4.48 Å away), and lies 1.2 Å off the site. At a charge of −4, it has 2 Th at 2.16 to 2.25 Å and 6 S at 2.98 to 3.58 Å, where S had 4 Th at 2.92 Å and 8 S at 3.30 to 3.52 Å (of which 2 Th are now 3.42 to 3.67 Å away and 2 S are now 3.81 to 3.86 Å away), and lies 0.8 Å off the site, and 2 S atoms have moved 0.7 to 0.9 Å towards the defect's site.", "Much of the conduction-band bottom lies on Th, whose 5f levels r²SCAN misplaces, so the defect's levels are less sure than usual. That near the conduction-band bottom, and at so high a charge, (−2/−4) may not lie in the gap at all, given the error of the correction for the cell's size.", "HSE06 often makes so wide a gap too narrow, by a few tenths of an eV or, in the widest, by over 2 eV, so levels may lie further from one edge or both than is given, and one just inside the true gap may be missed."], "on_the_method": {"known_error": "This sort of defect wasn't checked systematically, but donors' levels deeper than 0.1 eV were 0.3 eV from measured ones on average, and anion vacancies' 0.5 eV."}}, "run_times": {"this_property": ["Our DFT code, r²SCAN single point (28 atoms, 3×3×3 k-mesh): 25 s on 4 vCPUs (Intel Xeon).", "Our DFT code, HSE06 single point with band energies (28 atoms, 3×3×3 k-mesh, bands at 5 k-points): 3.5 min on 32 vCPUs (AMD EPYC).", "Our DFT code, r²SCAN single point with band energies (28 atoms, 32 k-points, bands at 4 k-points): 40 s on 4 vCPUs (Intel Xeon).", "Our DFT code, r²SCAN DFPT Γ-point phonons, permittivity and Born charges with their ground state (28 atoms, 36 k-points, 100-point k-mesh for the density and further k-points of its own for the field's response): 7.6 min on 16 vCPUs (Intel Xeon).", "pydefect, finite-size charge corrections, 45 runs: 2 to 4 s each on 4 vCPUs, summing to 1.8 min.", "Its runs, timed or not, include those on the perfect crystal, and the semilocal search for the defect's structures."]}}